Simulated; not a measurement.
{"material": "amorphous SiO₂/largely crystalline HfO₂ with an oxide layer of 75% Gd and 25% Sr", "family": "dipole layers between amorphous silica and largely crystalline hafnia", "design": {"dopant": "Sr", "codopant": "Gd", "share": 75}, "added_cations_1e14_per_cm2": {"Gd": 5.44, "Sr": 1.81}, "method": "Learned potentials made this structure. NEP89 quenched the two films, and PET-MAD relaxed them, and then, with every mass set to 25 u, melted the middle of the stack at 5000 K, held it at 3200 K for 4.5 ps, cooled it to 1400 K in 9 ps and then to 100 K, and relaxed it. r²SCAN in VASP at 420 eV (PAW, Γ point, dipole correction) then relaxed it for up to 12 steps, towards 0.12 eV/Å. Atoms tagged 0 stayed where the potentials put them, and those tagged 2 moved as one body. A threshold shift is the vacuum step of a blank, which is the same stack with a layer of HfO₂, less this stack's. The learned potential is poor for open 4f shells, so it melted Y in place of Gd, and only the DFT relaxation tells the two apart. There Gd is trivalent, with its 4f electrons held in the core, so their levels are left out of the gap. Our DFT code has no PAW file of Eu, Gd or Yb with 4f in the core, so VASP calculated these cells. The undoped ones are our DFT code's.", "check_against_measurements": "This method missed its check: for six elements, differences between mean shifts were 0.32 V off, where 0.25 was allowed and predicting no change gives 0.44. That supports a large change's direction, and not its size. The other quantities are unchecked. Measured with Gd alone, in other stacks: about −0.35 V from a cap of unknown dose, though +0.11 V without the gate's silicon overlayer (Caraveo-Frescas et al., Applied Physics Letters, 2012). Measured with Sr alone, in other stacks: the most negative of five caps of unknown dose (Kirsch et al., Applied Physics Letters, 2008), whose shifts were 0.25 to 0.6 V in size (Sivasubramani et al., VLSI Symposium 2007).", "limits": "There is no silicon channel, gate metal or fixed charge, and the layer was put at the interface by hand. The potentials have no explicit long-range electrostatics. PET-MAD's energies favour large dipoles more than r²SCAN's do, so it probably exaggerates differences between layers. The slab's free faces can set its gap. The melt's height is fixed by an assumed volume for each oxide, which the added thickness mostly repeats.", "note": "This is one small glass. Its step scatters from glass to glass by 0.6 to 1.2 V, depending on the layer, so only the mean of many is a prediction. A state's shares are of its weight inside VASP's PAW spheres, and another division would give other shares.", "zero_of_the_shifts": "The blank only adds HfO₂ to HfO₂, which should shift nothing, yet its vacuum step lies 0.26 ± 0.05 V from that of the stack with no layer, for an unknown cause. So the zero of these shifts is unsure by about that much, and those from the blank were mostly more negative than the measured ones.", "threshold_shift_of_all_cells_V": {"mean": -0.618, "standard_error": 0.074, "cells": 128, "mean_from_the_stack_with_no_layer": -0.353}, "r2SCAN": {"vacuum_step_hafnia_less_silica_eV": -2.433, "slab_gap_eV": 3.205, "highest_filled_state_shares": {"O": 0.99, "Si": 0.01, "Hf": 0.0, "Gd": 0.01, "Sr": 0.0}, "lowest_empty_state_shares": {"O": 0.14, "Si": 0.0, "Hf": 0.85, "Gd": 0.0, "Sr": 0.0}, "threshold_shift_V": 0.913, "largest_force_left_eV_per_angstrom": 0.319, "dopants": {"Gd": {"effective_coordination_number": 4.88, "oxygen_bond_angstrom": 2.289, "share_of_its_oxygens_on_Si": 0.36, "share_of_its_oxygens_on_Hf": 0.56}, "Sr": {"effective_coordination_number": 4.13, "oxygen_bond_angstrom": 2.523, "share_of_its_oxygens_on_Si": 0.5, "share_of_its_oxygens_on_Hf": 0.33}}, "Si_O_Si_bridges": 44, "oxygens_on_one_Si": 8, "O_O_bonds": 0}, "structure_from_the_learned_potentials": {"cell_angstrom": [10.5, 10.5, 30.0], "elements": "O Si O Si O O O Si O O Si Si O O Si Si O Si O Si O O O O O O Si O O Si Si O Si O O O O O O O O O Si O Si Si Si Si O O O O O O O O Si Si O O O O Si Si O O Si O O O O Si O O Hf O Hf O O O O O O O Hf Hf O Hf O O O O O O O O O O O Hf O Hf O O O Hf Hf O Hf O Hf O O O O Hf O O O O O Hf Hf Hf O Hf O Hf O O O O O Hf Hf O Hf Hf Hf O Hf O Hf O O O Gd O O Gd O Gd O Gd Gd Sr O Gd O O O O Sr", "tags": "1001101011100111000101100011100111001000000110010111100010001011001111101211211111111112221221112222222121112221222121212221111122212112222111221111111111111111111", "positions_angstrom": [[6.365, 1.429, 12.624], [8.084, 5.656, 6.899], [2.458, 1.23, 8.095], [0.691, 1.689, 12.108], [4.129, 6.137, 10.218], [4.621, 7.228, 5.804], [2.598, 3.14, 10.107], [8.967, 0.831, 7.484], [6.908, 7.029, 13.158], [5.896, 8.062, 10.798], [3.052, 3.439, 11.63], [7.81, 8.662, 7.101], [7.625, 8.585, 8.734], [8.395, 6.787, 10.859], [3.22, 6.397, 11.528], [6.605, 9.171, 9.841], [8.011, 5.58, 8.528], [2.859, 3.557, 6.066], [8.404, 7.239, 6.572], [7.176, 6.387, 14.761], [5.014, 1.647, 7.542], [10.259, 8.955, 14.38], [9.868, 2.657, 12.233], [6.356, 9.006, 6.469], [0.539, 3.223, 8.264], [4.599, 8.04, 8.268], [6.134, 2.667, 11.556], [9.385, 4.374, 10.317], [6.065, 7.228, 15.604], [5.016, 5.669, 6.218], [3.93, 6.607, 8.694], [7.312, 10.153, 10.94], [1.228, 7.4, 9.517], [2.768, 4.965, 12.113], [9.648, 1.973, 6.535], [4.716, 5.544, 7.796], [0.849, 0.913, 10.701], [10.43, 6.488, 9.252], [6.643, 5.344, 6.134], [5.637, 10.237, 9.057], [2.336, 6.854, 8.452], [2.965, 3.714, 7.678], [6.07, 1.26, 8.689], [7.387, 3.646, 11.864], [5.688, 7.846, 12.398], [10.417, 3.417, 6.745], [4.815, 8.59, 6.738], [9.743, 10.443, 14.031], [9.85, 0.458, 8.778], [9.842, 9.276, 11.233], [8.248, 10.096, 13.363], [2.057, 2.499, 12.5], [1.864, 7.177, 11.056], [3.967, 4.629, 5.471], [7.546, 1.38, 8.042], [0.984, 8.976, 9.343], [6.94, 10.433, 12.478], [3.644, 0.997, 6.953], [3.87, 9.921, 6.523], [9.304, 4.615, 6.514], [4.642, 3.219, 11.917], [1.226, 3.705, 5.763], [9.019, 5.86, 9.747], [9.01, 4.01, 11.831], [8.76, 9.914, 6.696], [3.258, 1.998, 5.707], [0.029, 10.115, 10.047], [5.808, 9.368, 13.045], [6.05, 2.201, 10.011], [9.457, 5.167, 12.861], [0.507, 0.596, 13.264], [2.073, 2.758, 8.63], [10.102, 2.142, 19.0], [3.164, 9.127, 22.707], [8.566, 3.484, 18.923], [10.256, 7.55, 18.667], [1.412, 8.013, 22.992], [8.241, 10.433, 20.574], [1.398, 2.245, 17.144], [4.548, 8.736, 17.183], [4.938, 10.457, 20.664], [8.498, 9.295, 17.044], [4.871, 2.495, 20.876], [3.422, 2.185, 18.723], [3.194, 1.069, 20.463], [3.011, 6.196, 20.407], [6.534, 10.207, 18.696], [10.163, 0.1, 24.095], [8.411, 4.197, 24.521], [4.91, 4.197, 24.529], [2.936, 4.812, 18.756], [8.414, 1.391, 24.47], [1.414, 9.451, 24.519], [5.002, 5.252, 20.264], [10.28, 4.696, 18.667], [1.362, 7.679, 20.81], [10.162, 9.127, 22.706], [8.411, 9.449, 24.521], [4.912, 6.64, 24.472], [3.164, 5.347, 24.097], [10.159, 1.35, 22.511], [3.164, 0.096, 24.098], [1.409, 6.641, 24.464], [8.185, 5.223, 19.997], [1.408, 1.393, 24.468], [10.072, 0.904, 20.548], [10.151, 6.239, 20.219], [3.153, 10.129, 18.933], [6.662, 0.098, 24.098], [3.165, 3.877, 22.706], [8.41, 2.762, 22.995], [6.613, 7.651, 18.863], [6.658, 3.878, 22.708], [3.164, 1.35, 22.515], [4.913, 9.448, 24.525], [1.405, 3.455, 18.892], [6.657, 6.601, 22.516], [1.414, 10.409, 20.675], [6.66, 9.129, 22.705], [1.307, 5.151, 20.628], [10.162, 6.599, 22.511], [8.411, 8.013, 22.995], [6.661, 5.346, 24.099], [1.395, 8.985, 19.161], [8.393, 2.464, 20.832], [8.284, 8.999, 19.037], [6.584, 2.675, 18.878], [4.886, 8.95, 19.207], [1.415, 4.199, 24.521], [3.163, 6.6, 22.514], [4.916, 1.391, 24.474], [1.837, 6.697, 16.14], [8.414, 6.638, 24.465], [4.764, 3.728, 18.946], [6.652, 6.458, 20.458], [10.163, 3.875, 22.706], [4.912, 8.01, 22.996], [1.414, 2.761, 22.994], [10.163, 5.347, 24.094], [8.461, 7.677, 20.793], [6.578, 1.181, 20.364], [4.902, 7.728, 20.879], [4.911, 2.76, 22.998], [6.661, 1.352, 22.514], [1.53, 2.468, 20.72], [5.069, 4.556, 17.205], [0.024, 7.86, 16.249], [1.251, 9.688, 17.079], [7.128, 4.793, 14.812], [3.095, 0.622, 16.958], [3.104, 7.521, 18.897], [6.321, 9.424, 16.218], [4.206, 7.183, 12.59], [3.82, 6.586, 16.855], [10.082, 0.911, 17.107], [6.343, 2.877, 15.939], [5.062, 0.755, 16.049], [9.246, 7.552, 12.597], [8.76, 6.791, 15.049], [10.099, 10.05, 19.017], [9.346, 1.044, 15.135], [8.58, 2.981, 17.01], [9.562, 4.209, 15.081]]}, "structure_after_r2SCAN": {"cell_angstrom": [10.5, 10.5, 30.0], "elements": "O Si O Si O O O Si O O Si Si O O Si Si O Si O Si O O O O O O Si O O Si Si O Si O O O O O O O O O Si O Si Si Si Si O O O O O O O O Si Si O O O O Si Si O O Si O O O O Si O O Hf O Hf O O O O O O O Hf Hf O Hf O O O O O O O O O O O Hf O Hf O O O Hf Hf O Hf O Hf O O O O Hf O O O O O Hf Hf Hf O Hf O Hf O O O O O Hf Hf O Hf Hf Hf O Hf O Hf O O O Gd O O Gd O Gd O Gd Gd Sr O Gd O O O O Sr", "tags": "1001101011100111000101100011100111001000000110010111100010001011001111101211211111111112221221112222222121112221222121212221111122212112222111221111111111111111111", "positions_angstrom": [[6.314, 1.456, 12.621], [8.084, 5.656, 6.899], [2.458, 1.23, 8.095], [0.577, 1.673, 12.158], [4.08, 6.111, 10.222], [4.621, 7.228, 5.804], [2.543, 3.125, 10.126], [8.967, 0.831, 7.484], [6.642, 7.087, 13.136], [5.806, 8.076, 10.759], [2.965, 3.411, 11.654], [7.81, 8.662, 7.101], [7.625, 8.585, 8.734], [8.336, 6.802, 10.859], [3.132, 6.377, 11.508], [6.581, 9.158, 9.823], [8.011, 5.58, 8.528], [2.859, 3.557, 6.066], [8.404, 7.239, 6.572], [6.6, 6.569, 14.774], [5.014, 1.647, 7.542], [9.991, 9.004, 14.53], [9.76, 2.636, 12.219], [6.356, 9.006, 6.469], [0.539, 3.223, 8.264], [4.599, 8.04, 8.268], [6.06, 2.68, 11.549], [9.379, 4.444, 10.428], [5.505, 7.525, 15.479], [5.016, 5.669, 6.218], [3.93, 6.607, 8.694], [7.267, 10.134, 10.937], [1.216, 7.4, 9.501], [2.727, 4.948, 12.144], [9.648, 1.973, 6.535], [4.716, 5.544, 7.796], [0.796, 0.873, 10.772], [10.43, 6.488, 9.252], [6.643, 5.344, 6.134], [5.637, 10.237, 9.057], [2.336, 6.854, 8.452], [2.965, 3.714, 7.678], [6.07, 1.26, 8.689], [7.288, 3.68, 11.85], [5.487, 7.932, 12.343], [10.417, 3.417, 6.745], [4.815, 8.59, 6.738], [9.547, 10.489, 14.083], [9.85, 0.458, 8.778], [9.788, 9.243, 11.215], [8.13, 10.07, 13.316], [1.956, 2.486, 12.534], [1.784, 7.14, 11.041], [3.967, 4.629, 5.471], [7.546, 1.38, 8.042], [0.984, 8.976, 9.343], [6.83, 10.45, 12.448], [3.644, 0.997, 6.953], [3.87, 9.921, 6.523], [9.304, 4.615, 6.514], [4.552, 3.17, 11.937], [1.226, 3.705, 5.763], [9.008, 5.88, 9.759], [8.916, 4.019, 11.91], [8.76, 9.914, 6.696], [3.258, 1.998, 5.707], [0.004, 10.097, 10.049], [5.612, 9.462, 12.96], [6.006, 2.196, 10.013], [9.224, 5.133, 13.041], [0.353, 0.595, 13.338], [2.073, 2.758, 8.63], [9.007, 2.319, 19.148], [2.022, 9.258, 22.81], [7.447, 3.612, 19.031], [9.165, 7.71, 18.809], [0.269, 8.144, 23.095], [7.108, 10.607, 20.697], [0.26, 2.549, 17.28], [3.517, 8.759, 17.3], [3.805, 10.618, 20.792], [7.39, 9.624, 17.202], [3.73, 2.656, 20.989], [2.274, 2.372, 18.86], [2.076, 1.23, 20.574], [1.874, 6.367, 20.53], [5.394, 10.366, 18.856], [9.02, 0.231, 24.198], [7.269, 4.329, 24.624], [3.768, 4.328, 24.631], [1.85, 4.994, 18.875], [7.271, 1.523, 24.573], [0.272, 9.583, 24.622], [3.893, 5.425, 20.338], [9.124, 4.852, 18.766], [0.245, 7.838, 20.949], [9.019, 9.259, 22.809], [7.268, 9.581, 24.624], [3.769, 6.771, 24.574], [2.021, 5.478, 24.2], [9.017, 1.481, 22.613], [2.022, 0.228, 24.201], [0.267, 6.773, 24.567], [7.031, 5.382, 20.06], [0.266, 1.524, 24.57], [8.958, 1.068, 20.666], [8.998, 6.4, 20.314], [2.073, 10.302, 19.041], [5.52, 0.229, 24.2], [2.022, 4.009, 22.809], [7.268, 2.893, 23.098], [5.517, 7.827, 18.992], [5.516, 4.01, 22.81], [2.021, 1.482, 22.618], [3.77, 9.58, 24.627], [0.271, 3.642, 19.026], [5.514, 6.732, 22.618], [0.315, 10.594, 20.793], [5.517, 9.26, 22.808], [0.168, 5.326, 20.691], [9.019, 6.731, 22.614], [7.268, 8.144, 23.098], [5.518, 5.478, 24.202], [0.299, 9.178, 19.312], [7.263, 2.626, 20.941], [7.154, 9.195, 19.172], [5.467, 2.832, 19.026], [3.767, 9.106, 19.309], [0.272, 4.331, 24.624], [2.021, 6.732, 22.616], [3.773, 1.522, 24.576], [0.724, 6.479, 16.304], [7.271, 6.77, 24.568], [3.659, 3.857, 19.079], [5.531, 6.62, 20.561], [9.021, 4.007, 22.809], [3.77, 8.142, 23.099], [0.271, 2.893, 23.096], [9.021, 5.479, 24.197], [7.327, 7.831, 20.915], [5.442, 1.321, 20.482], [3.767, 7.884, 20.983], [3.769, 2.892, 23.101], [5.518, 1.484, 22.616], [0.408, 2.636, 20.857], [3.996, 4.664, 17.331], [-0.84, 7.946, 16.419], [0.197, 9.848, 17.307], [6.442, 4.98, 14.921], [1.973, 0.882, 17.033], [1.953, 7.69, 19.032], [5.251, 9.581, 16.309], [4.018, 7.276, 12.55], [2.652, 6.576, 17.092], [8.911, 1.045, 17.219], [5.289, 3.157, 15.917], [3.983, 0.973, 16.197], [9.062, 7.606, 12.636], [8.168, 6.867, 15.194], [8.982, 10.183, 19.205], [9.071, 1.13, 15.11], [7.482, 2.991, 17.125], [8.914, 4.398, 15.353]]}, "run_times": ["melt and quench of 2 cells with the learned potential PET-MAD, 64 runs (163 atoms): 2,127 to 6,183 s each on 4 vCPUs (AMD EPYC, Intel Xeon).", "r²SCAN relaxation in VASP, 128 runs (163 atoms): 764 to 6,133 s each on 16 vCPUs (AMD EPYC, Intel Xeon).", "HSE06 single point in VASP, 4 runs (163 atoms): 1,410 to 1,821 s each on 16 vCPUs (AMD EPYC, Intel Xeon)."]}